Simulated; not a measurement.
{"material": "amorphous W₇₀B₁₈Nb₁₂", "nominal_atomic_percent": {"B": 18.0, "Nb": 12.0, "W": 70.0}, "how_its_cells_were_made": "The learned potential PET-MAD-S 1.6 cooled 6 melts of about 100 atoms (starting temperature 4500 K) at 120 K/ps, with its pressure corrected to DFT's, to 45% of their starting temperature, and then to 300 K in a few ps. VASP, in r²SCAN at one k-point, without spin, then relaxed each glass's atoms and volume at 0 K. So fast a quench leaves more disorder than a real glass has, and the composition may really crystallise or unmix.", "cell": "Number 6 of 6. One cell's values scatter about the glass's.", "atoms_in_the_cell": {"B": 18, "Nb": 12, "W": 70}, "structure": {"method": "A learned potential's quench, relaxed in r²SCAN by VASP.", "cubic_cell_side_angstrom": 11.401, "positions_angstrom": {"B": [[9.24, 7.87, 9.68], [11.0, 10.44, 7.67], [6.93, 4.48, 8.03], [9.98, 10.79, 6.29], [9.66, 3.34, 6.66], [9.64, 9.62, 9.75], [6.64, 10.1, 3.34], [5.63, 3.16, 8.34], [1.25, 6.95, 0.56], [1.49, 9.55, 5.94], [4.38, 5.2, 2.97], [0.89, 7.85, 5.91], [0.52, 0.99, 2.5], [1.35, 7.02, 10.19], [1.56, 10.54, 0.01], [11.3, 3.86, 10.44], [2.59, 2.35, 0.0], [0.37, 10.97, 6.03]], "Nb": [[5.4, 6.19, 6.7], [9.59, 4.4, 8.69], [5.85, 3.23, 5.89], [8.38, 5.92, 1.64], [6.27, 7.75, 0.42], [6.25, 0.87, 9.81], [10.8, 1.47, 7.28], [11.15, 10.3, 1.95], [4.47, 10.0, 11.38], [10.6, 6.21, 10.95], [8.07, 8.32, 3.04], [10.65, 8.97, 4.79]], "W": [[0.72, 5.97, 4.42], [8.93, 8.58, 0.49], [4.34, 10.44, 2.84], [7.78, 6.74, 8.1], [5.05, 5.11, 0.84], [3.81, 6.59, 4.66], [11.12, 7.45, 2.2], [2.18, 8.97, 1.49], [5.19, 8.02, 9.17], [5.33, 5.36, 9.58], [10.46, 6.39, 6.55], [4.87, 1.47, 0.98], [3.41, 8.58, 6.95], [3.1, 3.49, 1.83], [6.76, 10.6, 1.1], [1.8, 1.54, 5.96], [4.69, 7.6, 2.43], [9.71, 1.99, 10.01], [2.03, 4.72, 11.07], [2.45, 9.15, 9.79], [0.59, 8.16, 8.17], [0.75, 3.88, 6.49], [7.89, 2.41, 7.87], [7.9, 7.53, 5.61], [7.88, 6.06, 10.5], [0.1, 4.69, 1.74], [10.68, 0.65, 4.4], [3.4, 4.05, 4.75], [6.22, 0.57, 6.6], [6.43, 5.86, 3.89], [0.05, 11.2, 9.77], [1.34, 2.55, 9.09], [2.92, 0.57, 10.17], [4.59, 10.49, 8.52], [3.4, 4.01, 7.65], [3.98, 1.5, 7.77], [9.31, 3.81, 0.33], [8.7, 11.09, 2.79], [1.64, 10.98, 3.94], [5.63, 3.31, 2.83], [1.24, 2.78, 3.55], [2.38, 6.07, 2.3], [3.08, 6.55, 8.82], [3.84, 1.52, 4.0], [7.44, 1.87, 1.11], [0.72, 5.33, 8.74], [8.08, 3.6, 3.38], [3.87, 10.8, 5.62], [9.37, 8.8, 7.55], [8.05, 10.33, 5.29], [6.37, 0.83, 3.74], [2.25, 8.47, 4.1], [3.56, 7.11, 11.31], [11.4, 8.8, 10.98], [5.52, 8.77, 4.74], [7.34, 9.43, 9.81], [10.36, 3.67, 4.61], [6.48, 9.21, 7.14], [1.84, 10.93, 7.75], [8.09, 4.77, 6.07], [8.7, 11.23, 8.23], [4.19, 3.06, 10.14], [8.49, 1.81, 5.31], [9.44, 6.11, 4.01], [7.09, 3.39, 10.28], [0.49, 2.05, 0.44], [2.47, 0.54, 1.58], [2.13, 6.17, 6.55], [9.16, 11.18, 11.29], [9.96, 2.03, 2.26]]}}, "density": {"method": "The volume that VASP's r²SCAN gave after the learned potential's quench.", "known_error": "Against 31 measured amorphous metals it was 3% high on average, and its root-mean-square error in a change was 9%.", "g_per_cm3": 15.9}, "resistivity": {"method": "Calculated by the Kubo–Greenwood formula, in r²SCAN without spin, by our plane-wave PAW DFT code, at 500 eV on a shifted 3×3×3 mesh. The formula's delta function is broadened to a half-width of 0.1 eV at 1/e of its height. The conductivity is averaged over the axes. The structure is VASP's relaxed one, with no thermal motion, so the temperature enters only by the Fermi function. Spin–orbit coupling, localisation beyond the cell, and a real sample's impurities, voids and surfaces are left out.", "known_error": "It narrowly missed our bar on 93 measured amorphous metals with under 40% of Mn, Fe and Co. It was about 10% low on average, and the root-mean-square error of the logarithm was 26% (32% among films), against 53% for one constant. By a split made afterwards, the 71 that are based on transition metals give 21% against 28%, with 83% of clearly different pairs in the right order, where our bar is 85%. All ten that measure over 300 µΩ cm came out at 0.4 to 0.7 of that. Only one of the 93 held nitrogen, and none was a boride or phosphide of an early transition metal.", "at_300_k_microohm_cm": 158.0, "at_other_broadenings_microohm_cm": {"0.05 eV": 170.0, "0.2 eV": 155.0, "0.4 eV": 145.0}, "notes_on_the_results": {"cautions": ["Among the checked alloys that were calculated at 100 to 200 µΩ cm, one constant did as well as this method (22%), so a small difference from another such alloy may not be real."]}}, "density_of_states": {"method": "Our sums over the same levels, in r²SCAN without spin, by our plane-wave PAW DFT code, each broadened by exp(−x²/s²) with s = 0.15 eV, and counting both spins.", "known_error": "It wasn't checked against measurements. A measured Sommerfeld coefficient is larger than the bare one, by the electrons' coupling to vibrations and spins.", "at_the_fermi_level_per_ev_and_atom": 0.55}, "run_times": ["r²SCAN ground state and Kubo–Greenwood sums in our DFT code (100 atoms): 194 s on 16 vCPUs (AMD EPYC)."]}